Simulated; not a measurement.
{"formula": "Th2CoC", "space_group": "Cmcm", "property": "relaxed structure and formation energy", "method": {"name": "r²SCAN", "program": "our DFT code", "known_error": "On alloys and other crystals with few anions or none in our tests, it missed measured formation enthalpies by 0.05 eV per atom and volumes by 1.5% on average. Its competing phases and elements may have used any of our builds. Put on one zero, their energies agreed within 0.13 meV per atom in nine of ten, but about one magnetic run in fifty ended in another state."}, "notes": ["A learned potential took the relaxation's first steps, and DFT finished it. No distortion of lower symmetry was looked for, except any that an order of spins or orbitals brings, so the crystal may be unstable against one.", "The values with spin–orbit coupling rest on a further run, with no atom moved. All the others leave it out. In our tests on ThN and ThTe, the coupling raised the formation energy by 0.01 eV per atom in our DFT code, but by 0.06 and 0.03 in VASP.", "The hull is built from a list of measured and predicted phases of these elements, in the same method. Most of those were relaxed by a learned potential and then loosely by DFT, which in a few left the potential's cell as it was.", "In our tests the cohesive energies of 22 transition metals missed by 0.4 eV per atom on average, and a compound carries its elements' errors in proportion.", "In our tests the cohesive energies of Th to Cm missed by up to 1 eV per atom.", "The states at the Fermi level are averaged over about 0.1 eV.", "A label such as Th1 counts that element's sites, in the structure's order.", "Our list of phases has no other structure of this formula, so none was compared.", "r²SCAN puts the magnetic metals Cr, Fe and Co too low in energy beside many of their compounds, so one that has been made can seem unstable, most of all where that element is among its competing phases. In our tests, the formation energies of CoSb, Co₂P, Zr₂Co, HfCo₂, FeGe, FeSi and Cr₃Si lay about 0.1 to 0.2 eV per atom above measured ones, but those of Pt's alloys with Cr or Fe (CrPt₃, FePt, FePt₃ and Fe₃Pt) lay about as far below.", "Thorium has no stable isotope, so this crystal is radioactive."], "structure": {"cell": {"a": 3.776, "b": 21.961, "c": 3.813}, "sites": [["Th", "4c", 0, 0.0713, 0.25], ["Th", "4c", 0, 0.3084, 0.25], ["Co", "4c", 0, 0.4575, 0.25], ["C", "4c", 0, 0.1903, 0.25]], "relaxed_in": "r²SCAN", "before_relaxation": {"source": "a calculated one from the Alexandria database", "space_group": "Cmcm", "cell": {"a": 3.793, "b": 21.97, "c": 3.811}, "sites": [["Th", "4c", 0, 0.0727, 0.25], ["Th", "4c", 0, 0.3081, 0.25], ["Co", "4c", 0, 0.4582, 0.25], ["C", "4c", 0, 0.1897, 0.25]]}}, "values": {"formation_energy_eV_per_atom": -0.29, "energy_above_hull_meV_per_atom": 9, "cohesive_energy_eV_per_atom": 6.35, "band_gap_eV": 0.0, "states_at_fermi_level_per_eV_per_atom": 0.58, "unenhanced_sommerfeld_coefficient_mJ_per_K2_per_mol_of_atoms": 1.36, "density_g_per_cm3": 11.24, "volume_Å3_per_atom": 19.76, "magnetic_order": "none", "formation_energy_with_spin_orbit_eV_per_atom": -0.313, "band_gap_with_spin_orbit_eV": 0.0, "states_at_fermi_level_with_spin_orbit_per_eV_per_atom": 0.62, "dimensions_of_bonding": 3, "is_polar": false, "nearest_neighbours_Å": {"Th–C": 2.59, "Co–Co": 2.67}, "neighbours": {"Th1": "1 C at 2.61 Å, 6 Co (4 at 2.76 and 2 at 3.13 Å) and 10 Th at 3.67 to 3.81 Å", "Th2": "5 C (1 at 2.59 and 4 at 2.68 Å), 1 Co at 3.27 Å and 12 Th at 3.71 to 3.81 Å", "Co": "2 Co at 2.67 Å and 7 Th (4 at 2.76, 2 at 3.13 and 1 at 3.27 Å)", "C": "6 Th (1 at 2.59, 1 at 2.61 and 4 at 2.68 Å) [CTh₆ octahedron]"}, "lowest_mixture_of_other_formulas": [{"formula": "ThCo", "space_group": "Cmcm", "share_of_atoms": 0.417, "formation_energy_eV_per_atom": -0.168, "structure_is_from": "the Materials Project"}, {"formula": "Th5C4", "space_group": "C2/m", "share_of_atoms": 0.375, "formation_energy_eV_per_atom": -0.403, "structure_is_from": "our own calculations"}, {"formula": "Th2CoC2", "space_group": "I4/mmm", "share_of_atoms": 0.208, "formation_energy_eV_per_atom": -0.371, "structure_is_by_analogy": true}], "energy_above_that_mixture_meV_per_atom": 9}, "notes_on_the_results": {"notes": ["Through its 1 C, Th1 shares corners with 5 Th (Th–C–Th 91 to 180°). Through its 5 C, Th2 shares edges with 8 Th, and corners with 9 Th (Th–C–Th 91 to 180°). That count leaves out Co.", "The formation energy is relative to fcc Th, ferromagnetic fcc Co (lower in r²SCAN than its usual form) and graphite.", "The relaxed crystal is itself among the listed phases, one from Alexandria.", "No lower state came from starting with parallel or opposed spins."]}, "run_times": {"relaxation_and_ground_state": ["The learned potential PET-OMat, first guess at the structure, which DFT may not use (8 atoms): 8 s on 4 vCPUs (Intel Xeon).", "Our DFT code, r²SCAN single point, 2 runs (8 atoms): 13 s (640 k-points) and 17 s (60 k-points, spin-polarised) on 4 vCPUs.", "Our DFT code, r²SCAN relaxation (8 atoms, 240 k-points, 5 steps): 10 s on 4 vCPUs (AMD EPYC 9R45).", "Our DFT code, r²SCAN single point, 8 runs (spin-polarised, light settings): from 12 s (8 atoms, 432 k-points) to 60 s (16 atoms, 240 k-points) on 16 vCPUs (Intel Xeon), summing to 3.8 min.", "Our DFT code, r²SCAN single point, 3 runs (8 atoms, light settings): from 19 s (400 k-points) to 21 s (480 k-points) on 4 vCPUs (Intel Xeon), summing to 60 s.", "Our DFT code, r²SCAN single point with band energies (8 atoms, 432 k-points, bands at 280 k-points): 46 s on 4 vCPUs (Intel Xeon 6975P-C).", "Our DFT code, r²SCAN single point with density of states (8 atoms, 160 k-points, 1,280-point k-mesh for the density of states): 22 s on 4 vCPUs (Intel Xeon 6975P-C).", "Our DFT code, r²SCAN+SOC single point with density of states (8 atoms, 160 k-points, 1,280-point k-mesh for the density of states): 22 s on 16 vCPUs (AMD EPYC).", "Together these used 78 vCPU-minutes."]}}